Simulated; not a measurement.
{"series": "Mn through sheets with O in place of one chalcogen of the upper face", "what_changes": "the sheet", "about": "These values are gathered from the members' own records, and the series may have further members that aren't given here. A pair of members is compared in the methods that have both. The methods disagree on it if two put it in opposite orders, each by more than any stated margin, and it's otherwise too close to tell if one is within that margin. Signs are counted likewise. A percentage is null where the mean size is within the margin. Agreement between methods doesn't show that they're right.", "quantities": [{"quantity": "the barrier for one neutral atom to pass through, from where it lands on the upper face (0 where it falls into the opening; a low one can hide a deep trap, as it leaves out the energy to get away), in eV", "methods_and_checks": ["Plane-wave PAW DFT in our DFT code, on a neutral, free-standing sheet. r²SCAN+rVV10 (in TaS₂ and NbS₂, rev-vdW-DF2) relaxed the minima and paths, which the learned potential PET-MAD-S 1.6 proposed, and the other functionals are single points at its structures. The barriers are unchecked, as we found no measured one for a metal's passage through a known opening. Against related measurements, mostly on supported sheets or bulk crystals, r²SCAN+rVV10 missed two of our marks. Taking a top under the free atom's energy plus 0.3 eV as passable, it gave 4 of 5 reported outcomes (3 of them inferred with DFT's help), but not the only one that was blocked, Au at bilayer silica. For K on graphene it gave a binding 46% (0.46 eV) stronger, and a height just over 7% lower, than those on graphite, against marks of 25% and 7%. It met our marks on 6 bond lengths in graphene's holes (1.2% off on average; 4 are EXAFS fits of N-doped carbon powders) and on adatoms' sites and magnetism (5 of 6 right, but not Co's site). The search can miss a lower path or minimum. A second one, with other random starts and twice the effort, moved 5 of 58 random cases' barriers by over 0.1 eV: one down by 0.4 eV (53%), and four up by 8 to 14%. Another learned potential led DFT to a barrier over 0.1 eV lower in 2 of 27 (by 4 to 5%), and to such a deeper minimum in 1 of 28 (by 7% of its binding). Cells about twice as large moved 10 barriers by 0.05 eV on average (1.5% of their mean, but 45% of the smallest), and their binding energies by up to 7%, though the cases that depend most on the k-mesh weren't among them. In 4 cases VASP, on the same structures, differed by up to 0.02 eV in the barrier (at most 8%) and up to 0.13 eV in the binding energy (29% of that one)."], "members": [{"member": "monolayer 1H-MoSe₂", "note": "In r²SCAN+rVV10 the cell's moment is 5 μB at the upper landing and 1 at the top, so the barrier assumes that the spin changes freely on the way.", "r²SCAN+rVV10": 2.39, "HSE06+rVV10": 2.93, "rev-vdW-DF2": 1.52, "RPBE": 1.9}, {"member": "monolayer 1H-MoTe₂", "note": "In r²SCAN+rVV10 the cell's moment is 5 μB at the upper landing and 3 at the top, so the barrier assumes that the spin changes freely on the way.", "r²SCAN+rVV10": 1.43, "HSE06+rVV10": 1.72, "rev-vdW-DF2": 1.01, "RPBE": 1.04}, {"member": "monolayer 1H-TaS₂", "note": "In rev-vdW-DF2 the cell's moment is 4 μB at the upper landing and 2 at the top, so the barrier assumes that the spin changes freely on the way.", "rev-vdW-DF2": 2.74, "r²SCAN+rVV10": 3.51, "RPBE": 2.91}, {"member": "monolayer 1H-WSe₂", "note": "In r²SCAN+rVV10 the cell's moment is 5 μB at the upper landing and 3 at the top, so the barrier assumes that the spin changes freely on the way.", "r²SCAN+rVV10": 1.98, "HSE06+rVV10": 2.63, "rev-vdW-DF2": 1.33, "RPBE": 1.72}, {"member": "monolayer 1H-WS₂", "note": "In r²SCAN+rVV10 the cell's moment is 5 μB at the upper landing and 3 at the top, so the barrier assumes that the spin changes freely on the way.", "r²SCAN+rVV10": 3.76, "HSE06+rVV10": 4.42, "rev-vdW-DF2": 3.02, "RPBE": 3.49}], "agreement": {"margin": 0.1, "all methods": {"on_each_member's_sign": {"agree": 5, "disagree": 0}, "on_each_pair's_order": {"agree": 10, "disagree": 0}}, "rev-vdW-DF2 against r²SCAN+rVV10": {"on_each_member's_sign": {"agree": 5, "disagree": 0}, "on_each_pair's_order": {"agree": 10, "disagree": 0}, "mean_difference": -0.69, "mean_absolute_difference_as_percent_of_the_mean_size": 26.4, "mean_absolute_difference_in_changes_between_members_as_percent_of_their_mean_size": 16.5}, "RPBE against r²SCAN+rVV10": {"on_each_member's_sign": {"agree": 5, "disagree": 0}, "on_each_pair's_order": {"agree": 10, "disagree": 0}, "mean_difference": -0.402, "mean_absolute_difference_as_percent_of_the_mean_size": 15.4, "mean_absolute_difference_in_changes_between_members_as_percent_of_their_mean_size": 14.5}, "HSE06+rVV10 against r²SCAN+rVV10": {"on_each_member's_sign": {"agree": 4, "disagree": 0}, "on_each_pair's_order": {"agree": 6, "disagree": 0}, "mean_difference": 0.535, "mean_absolute_difference_as_percent_of_the_mean_size": 22.4, "mean_absolute_difference_in_changes_between_members_as_percent_of_their_mean_size": 16.5}}}, {"quantity": "the atom's binding energy in the deepest minimum that was found at the opening with the sheet's atoms in their places, from the free atom (positive where it binds), in eV", "methods_and_checks": ["Plane-wave PAW DFT in our DFT code, on a neutral, free-standing sheet. r²SCAN+rVV10 (in TaS₂ and NbS₂, rev-vdW-DF2) relaxed the minima and paths, which the learned potential PET-MAD-S 1.6 proposed, and the other functionals are single points at its structures. The barriers are unchecked, as we found no measured one for a metal's passage through a known opening. Against related measurements, mostly on supported sheets or bulk crystals, r²SCAN+rVV10 missed two of our marks. Taking a top under the free atom's energy plus 0.3 eV as passable, it gave 4 of 5 reported outcomes (3 of them inferred with DFT's help), but not the only one that was blocked, Au at bilayer silica. For K on graphene it gave a binding 46% (0.46 eV) stronger, and a height just over 7% lower, than those on graphite, against marks of 25% and 7%. It met our marks on 6 bond lengths in graphene's holes (1.2% off on average; 4 are EXAFS fits of N-doped carbon powders) and on adatoms' sites and magnetism (5 of 6 right, but not Co's site). The search can miss a lower path or minimum. A second one, with other random starts and twice the effort, moved 5 of 58 random cases' barriers by over 0.1 eV: one down by 0.4 eV (53%), and four up by 8 to 14%. Another learned potential led DFT to a barrier over 0.1 eV lower in 2 of 27 (by 4 to 5%), and to such a deeper minimum in 1 of 28 (by 7% of its binding). Cells about twice as large moved 10 barriers by 0.05 eV on average (1.5% of their mean, but 45% of the smallest), and their binding energies by up to 7%, though the cases that depend most on the k-mesh weren't among them. In 4 cases VASP, on the same structures, differed by up to 0.02 eV in the barrier (at most 8%) and up to 0.13 eV in the binding energy (29% of that one)."], "members": [{"member": "monolayer 1H-MoSe₂", "r²SCAN+rVV10": 1.55, "HSE06+rVV10": 1.37, "rev-vdW-DF2": 1.26, "RPBE": 0.68}, {"member": "monolayer 1H-MoTe₂", "r²SCAN+rVV10": 1.9, "HSE06+rVV10": 1.54, "rev-vdW-DF2": 2.08, "RPBE": 1.36}, {"member": "monolayer 1H-TaS₂", "rev-vdW-DF2": 3.7, "r²SCAN+rVV10": 3.59, "RPBE": 3.11}, {"member": "monolayer 1H-WSe₂", "r²SCAN+rVV10": 1.13, "HSE06+rVV10": 0.91, "rev-vdW-DF2": 0.99, "RPBE": 0.43}, {"member": "monolayer 1H-WS₂", "r²SCAN+rVV10": 1.07, "HSE06+rVV10": 0.78, "rev-vdW-DF2": 0.89, "RPBE": 0.32}], "agreement": {"margin": 0.1, "all methods": {"on_each_member's_sign": {"agree": 5, "disagree": 0}, "on_each_pair's_order": {"agree": 9, "disagree": 0, "too_close_to_tell": 1}}, "rev-vdW-DF2 against r²SCAN+rVV10": {"on_each_member's_sign": {"agree": 5, "disagree": 0}, "on_each_pair's_order": {"agree": 9, "disagree": 0, "too_close_to_tell": 1}, "mean_difference": -0.064, "mean_absolute_difference_as_percent_of_the_mean_size": 9.7, "mean_absolute_difference_in_changes_between_members_as_percent_of_their_mean_size": 21.2}, "RPBE against r²SCAN+rVV10": {"on_each_member's_sign": {"agree": 5, "disagree": 0}, "on_each_pair's_order": {"agree": 9, "disagree": 0, "too_close_to_tell": 1}, "mean_difference": -0.668, "mean_absolute_difference_as_percent_of_the_mean_size": 36.1, "mean_absolute_difference_in_changes_between_members_as_percent_of_their_mean_size": 17.0}, "HSE06+rVV10 against r²SCAN+rVV10": {"on_each_member's_sign": {"agree": 4, "disagree": 0}, "on_each_pair's_order": {"agree": 5, "disagree": 0, "too_close_to_tell": 1}, "mean_difference": -0.262, "mean_absolute_difference_as_percent_of_the_mean_size": 18.6, "mean_absolute_difference_in_changes_between_members_as_percent_of_their_mean_size": 21.0}}}]}